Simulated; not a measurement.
{"property": "binding of a point defect to a dislocation", "host": "SiC", "host_structure": "zinc-blende", "dislocation": "30° Shockley partial", "burgers_vector": "1/6⟨112⟩, 1.78 Å long", "line": "⟨110⟩", "glide_plane": "{111}", "core": "C core", "form": "glide set, with its core atoms paired along the line", "defect": "As in place of Si", "series": ["Substitutes for Si, and its vacancy, at the 30° Shockley partial (C core) in 3C-SiC, by defect", "As in place of Si at the dislocations of 3C-SiC, by dislocation"], "definition": "The defect's energy in the perfect crystal less that at its best place found at the core, each over the same cell without it, so that a positive value means attraction. The defect is defined by the atoms added and removed, and may take any shape. The main value has the Fermi level at the middle of each method's own gap, and on each side the charge that HSE06 makes stable there, among those found. The cores' own bands keep their filling.", "cell": "A periodic cell of 576 atoms, 12.3 Å long along the line, has two straight dislocations of opposite sign, joined by a ribbon of intrinsic stacking fault. Each lies 15 Å from the nearest other, and the cell was strained to cancel its mean stress, except along the line. The two cores are chemically unlike. One dislocation takes the defect.", "method": "Plane-wave PAW DFT in our DFT code, at 0 K, with no vibrations or spin–orbit coupling. Every run has a cutoff of 330 eV (the middle of its fade, and below the program's default for many elements) and Gaussian smearing of 0.01 eV. r²SCAN relaxed the structures, at its own lattice. The values in HSE06 and a dielectric-dependent r²SCAN hybrid (15.3% exact exchange, which is 1/ε∞ in r²SCAN) are single points on those. Each supercell's energy follows our DFT code's search for lower electronic states, magnetic ones included. The reference is a perfect supercell of 576 atoms with the same length along the line. Forces are under 0.02 eV/Å, at the k-point (¼, ¼, ¼). Charged cells have Kumagai and Oba's correction, with r²SCAN's static permittivity (a mean of 9.8), and the two cells are aligned by the potential at the atoms farthest from the cores. A charge counts only where our own test finds its carriers bound to the defect, and not spread through the cell or along a core. A carrier that only a hybrid's own relaxation would trap is missed.", "search": "At the core the learned potential PET-MAD made 67 relaxations, from unlike sites and from random leaps. At each charge of the main search another learned potential relaxed 47 starts. DFT relaxed 19 structures: the lowest of those and some sites picked for their strain or bonding, and at other charges its own lowest and some with a bond opened. The perfect crystal was searched likewise, with 3 in DFT.", "known_errors": "This kind of calculation missed its small check against measurements. In Si, r²SCAN binds neutral O 44% and neutral B 90% more strongly than measured, and neutral Au 53% more weakly, though measurements average over sites. A weaker check of sites, mostly against images of nitride alloys, passed with 9 of 10: in eight cases in GaN, AlN and diamond (four from one experiment) r²SCAN puts the solute on the observed side of the core, as its size alone would, and in GaN it picks the dislocation that gathers more Al, but not the one that gathers more Mg. Binding energies in other hosts, and the charge levels, are unchecked. In 15 repeats, a cell with 1.8 times the atoms changed r²SCAN's binding by 0.025 eV (3%) on average, and by up to 0.08 eV (20%) for a charged dopant in GaAs. In 5, a longer line changed it by 0.016 eV (1%) on average. In 29 random cases, two searches from different seeds, one twice as wide and neither with exchanges of atoms, gave main values within 0.05 eV in 25. For a vacancy and an interstitial in SiC they differed by 0.6 and 0.7 eV (19 and 66%). In 6 cases the energy at some charge differed by over 0.1 eV, so the other charges and the levels are less sure. On 67 bindings in 14 semiconductors, r²SCAN in VASP differed by 0.024 eV (2%) on average, and at most by 0.18 eV (43%), for Cu in InP. That leaves out five in which VASP ended in another spin state, and those in which it gave no value. In 58 tests of r²SCAN, PBEsol and RPBE on small cells, these settings gave forces within 0.5% of those at 600 eV with the default cores.", "charge": {"at_the_core": 1, "in_the_perfect_crystal": 1}, "binding_energy_eV": {"r²SCAN": 0.18, "HSE06": 0.18, "dielectric-dependent r²SCAN hybrid": 0.18}, "agreement": "All find attraction. They span 0.00 eV, or 0% of their mean size.", "by_charge": {"+1": {"r²SCAN at the core": "4 C at 1.87–1.97 Å, 0.0 μB", "r²SCAN in the perfect crystal": "4 C at 1.93 Å, 0.0 μB", "binding_eV": {"r²SCAN": 0.18, "HSE06": 0.18}}, "0": {"r²SCAN at the core": "4 C at 1.80–1.99 Å, 1.0 μB", "r²SCAN in the perfect crystal": "leaves electrons in a band"}, "−1": {"r²SCAN at the core": "4 C at 1.82–2.00 Å, 0.0 μB", "r²SCAN in the perfect crystal": "leaves electrons in a band"}, "−3": {"r²SCAN at the core": "leaves electrons in a band", "r²SCAN in the perfect crystal": "not calculated"}}, "charge_levels": {"about": "Transitions between the charges that count, in eV above the perfect crystal's valence edge, so with no shallow, hydrogen-like ones. HSE06 has only the charges that r²SCAN makes stable, or nearly so, in or near its gap, at the core or in the crystal. The core's are given only within the window in which the clean core stays neutral, as judged by the clean array's bands and by opening a bond to trap two carriers.", "r²SCAN": {"crystal's_gap": 1.72, "in_the_perfect_crystal": "none found", "window": [0.49, 1.72], "at_the_core": {"+1/0": 1.27, "0/−1": 1.5}, "binding_eV_with_the_Fermi_level_at_the_window's_ends": [0.18, 0.85]}, "HSE06": {"crystal's_gap": 2.23, "in_the_perfect_crystal": "none found", "window": [0.53, 2.23], "at_the_core": {"+1/−1": 1.92}, "binding_eV_with_the_Fermi_level_at_the_window's_ends": [0.18, 0.81]}}, "by_place": {"about": "r²SCAN's binding at each unlike place that it relaxed, with the charge +1 there and in the perfect crystal.", "columns": ["x from the core's middle (Å)", "y", "the clean site's volume (% over the crystal's)", "nearest atoms", "binding (eV)"], "rows": [[-1.8, 0.3, 0.7, "4 C at 1.87–1.97 Å", 0.18], [1.5, 0.2, -0.3, "4 C at 1.88–1.96 Å", 0.16], [1.4, 0.2, 10.7, "4 C at 1.95–2.03 Å", 0.15], [0.7, -4.8, -3.4, "4 C at 1.86–1.93 Å", -0.01], [-6.4, -7.3, 0.1, "4 C at 1.92–1.93 Å", -0.01, "between the dislocations"], [-1.3, 0.3, 0.7, "4 C at 1.86–2.05 Å", -1.3]]}, "structures_in_r²SCAN": {"about": "Of the main states. Atoms are given in Å from the guest, with z along the line, and at the core y normal to {111}. The crystal's nearest neighbours are 1.89 Å apart. A Löwdin charge depends on its basis, and suits only a comparison of the two places.", "clean_core": {"period_ang": 6.16, "in_6.16_ang_of_line": {"rings_of_3_4_5_or_7_atoms": {"5": 3}, "atoms_without_their_four_usual_neighbours": {"C bonded to 1 C and 3 Si": 2}}, "shortest_and_longest_bonds_ang": {"Si–C": [1.81, 1.98], "C–C": [1.74, 1.74]}, "least_and_greatest_bond_angle_deg": [89, 128]}, "at_the_core": {"ang_from_the_core's_middle": 1.8, "side": "level with its middle", "clean_site's_Voronoi_volume_percent_over_the_crystal's": 0.7, "clean_site's_neighbours": {"C": 4}, "electron's_potential_energy_at_the_clean_site_over_the_far_atoms'_eV": 0.14, "nearest_atoms": "4 C at 1.87–1.97 Å", "ang_off_its_site": 0.02, "host_atoms_that_moved_over_0.3_bonds": 0, "Lowdin_charge_e": 1.17, "moment_added_to_the_cell_muB": 0.0, "charge_correction_eV": 0.09, "atoms": ["As 0.00 0.00 0.00", "C 1.65 -0.80 0.36", "C -0.99 -0.65 1.49", "C 0.24 1.93 0.25", "C -0.79 -0.66 -1.68", "C 1.66 -0.80 2.07", "Si -0.65 2.54 -1.33", "Si 0.10 -0.02 2.95", "Si -2.60 0.01 -1.56", "Si -1.01 -2.57 1.36", "Si 1.63 -2.62 -0.25", "Si -2.69 0.03 1.56", "Si -0.67 2.54 1.81", "C -0.13 -3.19 -0.20", "Si -0.95 -2.57 -1.74", "Si 0.10 -0.01 -3.27", "Si 3.24 -0.03 -0.54", "Si 2.12 2.48 0.53", "C -2.45 1.90 -1.37"]}, "in_the_perfect_crystal": {"nearest_atoms": "4 C at 1.93 Å", "ang_off_its_site": 0.0, "host_atoms_that_moved_over_0.3_bonds": 0, "Lowdin_charge_e": 1.17, "moment_added_to_the_cell_muB": 0.0, "charge_correction_eV": 0.09, "atoms": ["As 0.00 0.00 0.00", "C -1.82 -0.64 0.00", "C 0.91 -0.64 1.57", "C 0.91 -0.64 -1.57", "C 0.00 1.93 0.00", "Si -0.01 0.01 3.11", "Si -0.01 0.01 -3.11", "Si -2.69 0.01 1.56", "Si 2.70 0.01 -1.55", "Si -2.69 0.01 -1.56", "Si -0.90 2.53 -1.56", "Si 0.89 -2.55 1.55", "Si 2.70 0.01 1.55", "Si -0.90 2.53 1.56", "Si 0.89 -2.55 -1.55", "Si -1.79 -2.55 0.00", "Si 1.81 2.53 0.00"]}}, "run_times": ["r²SCAN relaxation of the host alone in the dipole's cell, with a search for lower electronic states, in our DFT code (576 atoms): 290 s on 16 vCPUs (AMD EPYC).", "a search of a defect's sites and shapes, with the learned potential PET-MAD, 2 runs (576 atoms): 193 to 277 s each on 16 vCPUs (AMD EPYC).", "r²SCAN relaxation of the defect in the dipole's cell, with a search for lower electronic states, in our DFT code, 19 runs (576 atoms): 19 to 34 s each on one H100.", "relaxations with a learned potential, and not DFT, 7 runs (576 atoms): 3 to 10 s each on one shared H100.", "r²SCAN relaxation of the host after the guest has left, in the dipole's cell, with a search for lower electronic states, in our DFT code, 3 runs (576 atoms): 20 to 26 s each on one H100.", "HSE06 single point of the defect in the dipole's cell, with a search for lower electronic states, in our DFT code, 4 runs (576 atoms): 35 s each on one H100.", "HSE06 single point of the host alone in the dipole's cell, with a search for lower electronic states, in our DFT code (576 atoms): 27 s on one H200.", "r²SCAN relaxation of carriers that the clean core traps, in the dipole's cell, with a search for lower electronic states, in our DFT code, 2 runs (576 atoms): 24 to 25 s each on one H100.", "HSE06 single point of carriers that the clean core traps, in the dipole's cell, with a search for lower electronic states, in our DFT code (576 atoms): 36 s on one H100.", "dielectric-dependent r²SCAN hybrid single point of the defect in the dipole's cell, with a search for lower electronic states, in our DFT code (576 atoms): 42 s on one H100.", "dielectric-dependent r²SCAN hybrid single point of the host alone in the dipole's cell, with a search for lower electronic states, in our DFT code (576 atoms): 38 s on one H200.", "r²SCAN relaxation of the host alone in the perfect supercell, with a search for lower electronic states, in our DFT code (576 atoms): 245 s on 16 vCPUs (AMD EPYC).", "r²SCAN relaxation of the defect in the perfect supercell, with a search for lower electronic states, in our DFT code, 3 runs (576 atoms): 19 to 37 s each on one H100.", "HSE06 single point of the defect in the perfect supercell, with a search for lower electronic states, in our DFT code (576 atoms): 34 s on one H100.", "HSE06 single point of the host alone in the perfect supercell, with a search for lower electronic states, in our DFT code (576 atoms): 29 s on one H200.", "dielectric-dependent r²SCAN hybrid single point of the defect in the perfect supercell, with a search for lower electronic states, in our DFT code (576 atoms): 42 s on one H100.", "dielectric-dependent r²SCAN hybrid single point of the host alone in the perfect supercell, with a search for lower electronic states, in our DFT code (576 atoms): 36 s on one H200."]}